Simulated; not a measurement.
{"formula": "Ba2NiO4", "space_group": "I4/mmm", "property": "electric field gradients and quadrupole couplings", "method": {"name": "r²SCAN+U (U = 2.4 eV on Ni)", "program": "our DFT code", "known_error": "In our tests on 74 crystals, none a known magnet or with a U, 83 quadrupole couplings lay typically 10% from the measured ones, but small ones can be far off, and in four salts with nearly degenerate d orbitals Fe's Mössbauer splittings were mostly 1.6 to 3 times too large."}, "notes": ["The gradients are for atoms at rest. Vzz is the tensor's principal value of largest size. A coupling is the size of eQVzz/h, for the isotope's tabulated quadrupole moment Q (Stone, IAEA, INDC(NDS)-0833, 2021). A site's number counts its element's sites in the structure's order.", "The gradient at Ni is less sure than the known error says. In our repeats of gradients over 0.3 × 10²¹ V/m² that passed our other checks, our DFT code's and VASP's sizes differed by over a quarter at 17 of 48 sites of Ni and 12 of 44 of Ir, against 4% of all others.", "The gradients are those of the magnetic state, whose order, uneven filling of the orbitals or slight distortion can give a site a gradient or an asymmetry that the structure's symmetry forbids. Where it makes a site's atoms differ, the largest is given. An NQR line leaves out the hyperfine field of that order, which would split it.", "The remaining notes are on the crystal's structure and ground state.", "r²SCAN+U can choose the wrong magnetic order, or give one to a crystal that really has none."], "caution": "Some of these results are doubtful; see the notes after them.", "values": {"sites": {"Ba": {"Vzz_1e21_V_per_m2": 2.45, "asymmetry": 0.0, "isotope": "137Ba", "quadrupole_coupling_size_MHz": 14.0, "highest_NQR_line_MHz": 6.99}, "Ni": {"Vzz_1e21_V_per_m2": -4.27, "asymmetry": 0.0, "isotope": "61Ni", "quadrupole_coupling_size_MHz": 16.7, "highest_NQR_line_MHz": 8.37}, "O1": {"Vzz_1e21_V_per_m2": 16.6, "asymmetry": 0.06, "Vzz_axis": "at right angles to c (towards a neighbouring Ni)", "isotope": "17O", "quadrupole_coupling_size_MHz": 10.3, "highest_NQR_line_MHz": 3.09}, "O2": {"Vzz_1e21_V_per_m2": 10.6, "asymmetry": 0.0, "Vzz_axis": "along c (towards a neighbouring Ni)", "isotope": "17O", "quadrupole_coupling_size_MHz": 6.55, "highest_NQR_line_MHz": 1.96}}}, "structure": {"cell": {"a": 3.988, "c": 13.015}, "sites": [["Ba", "4e", 0, 0, 0.3586], ["Ni", "2a", 0, 0, 0], ["O", "4c", 0, 0.5, 0], ["O", "4e", 0, 0, 0.1478]], "relaxed_in": "r²SCAN+U (U = 2.4 eV on Ni)", "starting_structure": "a calculated one from the Alexandria database"}, "ground_state": {"method": "r²SCAN+U", "program": "our DFT code", "energy_above_hull_meV_per_atom": 64, "magnetic_order": "ferrimagnetic"}, "notes_on_the_results": {"notes": ["By Löwdin's projections, O1's p orbital along the axis of Vzz holds 1.41 electrons, and the two across it 1.74 each on average; O2's p orbital along the axis of Vzz holds 1.47 electrons, and the two across it 1.72 each on average. These counts move charge from anions to cations, so they compare only between sites with like neighbours, and to about 0.03 electron. In our tests such counts followed large changes of a gradient, but not always those of about 10%.", "At Ba and Ni, a coarser mesh of k-points may change the gradient by up to a quarter, or by 0.04 × 10²¹ V/m² where it is small.", "The remaining notes are on the crystal's structure and ground state.", "The electrons with a U may settle in several states, and this is the lowest that a search found in this cell.", "The crystal comes out as a metal with its U, which suits insulators: a U favours moments, and an order of charges or orbitals that would open a gap can be missed."]}, "run_times": {"this_property": ["Our DFT code, r²SCAN+U single point with electric field gradients, 2 runs (7 atoms, spin-polarised): 18 s (1,944 k-points) and 28 s (3,969 k-points) on 16 vCPUs (AMD EPYC).", "Our DFT code, r²SCAN+U single point (7 atoms, 1,024 k-points, spin-polarised): 42 s on 4 vCPUs (Intel Xeon).", "Together these used 15 vCPU-minutes."]}}